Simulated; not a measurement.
{"title": "On β-ZrF₄(100), one Zr atom takes 1 C₂H₅ in exchange for the surface's halide", "sort": "ligand exchange", "process": "A model of a step in thermal atomic layer etching. Materials and reagents are varied systematically, so this pair needn't be a known or workable etch.", "surface": "β-ZrF₄(100). The reacting atom is one of the top Zr atoms, chosen for its low coordination. It starts with 6 F as neighbours, of which 1 F is terminal.", "notation": "Each energy is that of its equation's right side less the left, so it's negative where energy is released. What isn't in square brackets is a gas.", "series": [{"series": "On fluorides and fluorinated surfaces, a metal atom takes 1 C₂H₅ in exchange for the surface's halide", "what_changes": "the surface", "here": "β-ZrF₄(100)"}, {"series": "On surfaces of ZrF₄, a metal atom takes 1 C₂H₅ in exchange for the surface's halide", "what_changes": "the face or the site", "here": "β-ZrF₄(100)"}, {"series": "On β-ZrF₄(100), one Zr atom takes 1 of an anionic ligand in exchange for the surface's halide", "what_changes": "the ligand", "here": "C₂H₅"}, {"series": "On β-ZrF₄(100), one Zr atom takes one C₂H₅ after another", "what_changes": "their number", "here": 1}], "method": {"slab": "The slab was cut from the crystal, at r²SCAN+rVV10's lattice, as a stoichiometric and nonpolar one whose ending the learned potential PET-MAD chose. Both its sides were relaxed in r²SCAN+rVV10 before its lowest atoms were held. For this record DFT relaxed all but the 54 held atoms of the slab's 160 (Zr₃₂F₁₂₈), in a periodic cell of 12.59 by 12.59 Å at 75° (1.54 nm²) that is 32.5 Å high.", "dft": "Plane-wave PAW DFT in our DFT code, with a cutoff of 570 eV (around which the plane waves fade out), the Γ point alone, Gaussian smearing of 0.02 eV and a dipole correction. Each gas is one molecule in a box, at the same cutoff. Structures were converged on r²SCAN+rVV10's own forces, to 0.03 eV/Å unless a doubt says otherwise, by our optimiser, in which a learned potential only chooses the next point. Each energy is then a single point with a search for lower electronic states, magnetic ones included. The values in HSE06-D3(BJ), rev-vdW-DF2, RPBE and ωB97M-V are such single points on r²SCAN+rVV10's structures, and not those methods' own minima or saddles. RPBE has no dispersion term, so can put a state that dispersion binds, as it does a large adsorbed molecule, far too high. VASP 6.6.1 repeated r²SCAN+rVV10's single points, with its own PAW datasets and a cutoff of 600 eV.", "search": "Each changed surface was searched with the potential PET-MAD-S 1.6, learned from r²SCAN without spin, with D3(BJ) added, in 144 to 480 relaxations from random starts, short hot dynamics, ligands placed anew and hops of anions. Only forms in which every ligand is whole and bonded to the reacting atom, and no other metal atom has moved by over 1.6 Å, were counted. Those counts include a deeper search, from new starts and with more moves of anions, for the surface without its Zr atom and 4 F. The vacancy was also searched without the limit on moves, which gained 0.1 eV at most. Molecules' shapes and spins were searched with the learned potential OrbMol-v2. DFT relaxed the lowest one or few of each, and its own lowest is given. A lower form may exist.", "crystal": "The bulk crystal is ZrF₄ in the space group C2/c, relaxed in r²SCAN+rVV10, with a 3×3×4 mesh of k-points."}, "known_errors": ["This sort missed our check against the temperatures at which chlorosilanes and TiCl₄ begin to etch fluoride powders, which tests only an order. Over 17 cases, the energy of an atom's whole removal from one flat face in r²SCAN+rVV10 put 28 of 38 like pairs (74%) in the measured order, where the mark was 75% and chance gives 50%. Those cases rest on seven slabs, and no other ligand or sort of surface was tested.", "A search with twice the effort and another seed led DFT to a form of one of the changed surfaces over 0.1 eV lower in 11 of 46 repeated cases (by up to 1.33 eV). Those repeats were made without any deeper search. On halides, slabs with 1.5 to 2.1 times the atoms changed 12 cases' energies by 0.076 eV on average (2.1% of their mean size), and by at most 0.22. VASP, on the same structures and where it found the same total moments, changed 26 cases' energies by 0.035 eV on average (1.3% of their mean size), and by at most 0.18. A finer k-mesh changed 24 cases' energies by 0.007 eV on average (0.2% of their mean size), and by at most 0.08.", "With two or more ligands on the atom, one search alone can miss a far lower form. ", "Molecules and crystals passed our check of the changes between like cases, against measured or tabulated enthalpies, which include the vibrations that these energies lack. r²SCAN+rVV10's mean errors, with their shares of the enthalpies' mean size, were 0.17 eV (5%) for 19 sublimations of halides, 0.10 eV (9%) for 13 gaseous dimers and adducts, 0.31 eV (33%) for 9 gas reactions that each exchange two to four F for Cl (half of it from InF₃ alone) and 0.33 eV (35%) for 4 reactions that form gaseous acetylacetonates. In the first two groups its values mostly lie above the enthalpies. On r²SCAN+rVV10's structures the four shares were 4, 8, 50 and 52% in HSE06-D3(BJ); 11, 10, 39 and 46% in rev-vdW-DF2; 43, 42, 41 and 53% in RPBE; 4, 5, 35 and 24% in ωB97M-V.", "Energies are electronic ones, extrapolated to no smearing, with no zero-point, thermal or entropy terms and no spin–orbit coupling. They hold for this slab and coverage, and the slab's size wasn't varied for this case.", "These are differences between minima. No barrier was calculated, nor any decomposition of the ligands, and each gas is the one written molecule, though some would condense or form larger ones."], "values": [{"quantity": "energy to take up the last ligand from its acid", "definition": "[the starting surface] + C₂H₆ → [the surface with 1 C₂H₅ on its Zr atom and 1 F fewer] + HF", "eV": {"r²SCAN+rVV10": 2.12, "HSE06-D3(BJ)": 2.01, "rev-vdW-DF2": 2.15, "RPBE": 2.57, "ωB97M-V": 2.1, "r²SCAN+rVV10 in VASP": 2.12}, "agreement": "The 4 methods with dispersion agree on the sign, and span 0.14 eV, or 7% of r²SCAN+rVV10's value. RPBE, without dispersion, has the same sign as r²SCAN+rVV10."}, {"quantity": "energy for the atom to leave with its ligands", "definition": "[the surface with 1 C₂H₅ on its Zr atom and 1 F fewer] → [the surface without its Zr atom and 4 F] + ZrF₃(C₂H₅)", "eV": {"r²SCAN+rVV10": 3.77, "HSE06-D3(BJ)": 3.42, "rev-vdW-DF2": 2.8, "RPBE": 0.5, "ωB97M-V": 3.8, "r²SCAN+rVV10 in VASP": 3.76}, "agreement": "The 4 methods with dispersion agree on the sign, and span 1.00 eV, or 27% of r²SCAN+rVV10's value. RPBE, without dispersion, has the same sign as r²SCAN+rVV10."}, {"quantity": "energy for the atom to leave as its plain halide", "definition": "[the starting surface] → [the surface without its Zr atom and 4 F] + ZrF₄", "eV": {"r²SCAN+rVV10": 3.45, "HSE06-D3(BJ)": 3.1, "rev-vdW-DF2": 2.56, "RPBE": 0.65, "ωB97M-V": 3.49, "r²SCAN+rVV10 in VASP": 3.43}, "agreement": "The 4 methods with dispersion agree on the sign, and span 0.93 eV, or 27% of r²SCAN+rVV10's value. RPBE, without dispersion, has the same sign as r²SCAN+rVV10."}, {"quantity": "energy of the whole removal from this site", "definition": "[the starting surface] + C₂H₆ → [the surface without its Zr atom and 4 F] + ZrF₃(C₂H₅) + HF", "eV": {"r²SCAN+rVV10": 5.89, "HSE06-D3(BJ)": 5.42, "rev-vdW-DF2": 4.95, "RPBE": 3.07, "ωB97M-V": 5.9, "r²SCAN+rVV10 in VASP": 5.87}, "agreement": "The 4 methods with dispersion agree on the sign, and span 0.95 eV, or 16% of r²SCAN+rVV10's value. RPBE, without dispersion, has the same sign as r²SCAN+rVV10."}, {"quantity": "energy of the whole removal from the bulk crystal", "definition": "[one Zr atom's share of the bulk crystal] + C₂H₆ → ZrF₃(C₂H₅) + HF", "eV": {"r²SCAN+rVV10": 5.03, "HSE06-D3(BJ)": 4.61, "rev-vdW-DF2": 4.27, "RPBE": 2.8, "ωB97M-V": 5.03}, "agreement": "The 4 methods with dispersion agree on the sign, and span 0.76 eV, or 15% of r²SCAN+rVV10's value. RPBE, without dispersion, has the same sign as r²SCAN+rVV10."}, {"quantity": "energy to take up the last ligand from another reagent", "definition": "[the starting surface] + Zn(C₂H₅)₂ → [the surface with 1 C₂H₅ on its Zr atom and 1 F fewer] + ZnF(C₂H₅)", "eV": {"r²SCAN+rVV10": 0.8, "HSE06-D3(BJ)": 0.79, "rev-vdW-DF2": 0.88, "RPBE": 1.29, "ωB97M-V": 0.83, "r²SCAN+rVV10 in VASP": 0.82}, "agreement": "The 4 methods with dispersion agree on the sign, and span 0.09 eV, or 11% of r²SCAN+rVV10's value. RPBE, without dispersion, has the same sign as r²SCAN+rVV10."}, {"quantity": "energy of the whole removal from this site by that reagent", "definition": "[the starting surface] + Zn(C₂H₅)₂ → [the surface without its Zr atom and 4 F] + ZrF₃(C₂H₅) + ZnF(C₂H₅)", "eV": {"r²SCAN+rVV10": 4.57, "HSE06-D3(BJ)": 4.21, "rev-vdW-DF2": 3.68, "RPBE": 1.79, "ωB97M-V": 4.64, "r²SCAN+rVV10 in VASP": 4.57}, "agreement": "The 4 methods with dispersion agree on the sign, and span 0.96 eV, or 21% of r²SCAN+rVV10's value. RPBE, without dispersion, has the same sign as r²SCAN+rVV10."}], "notes": ["In the search for the surface with 1 C₂H₅ on its Zr atom and 1 F fewer, the learned potential met a form 1.11 eV below its own lowest, in which a ligand broke up or bonded to another atom than a metal's, and which DFT didn't calculate. That potential is unreliable where electrons pass to such a metal: it put a hydride on ZrF₄ 2.2 eV lower with its H moved to an F, which in r²SCAN+rVV10 is 2.7 eV higher."], "states": {"about": "All of these are r²SCAN+rVV10's, unless a key names another method. An atom's number is its place in the cell, and a bonded neighbour is any atom within about 1.3 times the sum of the covalent radii. A slab's gap and edges are those of the whole thin slab at its k-points, surface states and underside included, so they aren't the material's own. Where a molecule has no bound empty level, its LUMO is a state of its box. The dipole is the whole cell's, and is positive where its positive end is on top. Numbers differ from state to state. Positions are those of the reacting atom, its ligands and their bonded neighbours, or of the atoms around a vacancy, with the vacuum along +z.", "each": [{"state": "the starting surface", "formula": "Zr₃₂F₁₂₈", "bonded_neighbours_Å": {"Zr25": "F143 1.87, F133 2.02, F110 2.03, F119 2.04, F124 2.05, F116 2.12"}, "bonds_that_tie_it_to_the_surface_Å": {"Zr25": [2.02, 2.03, 2.04, 2.05, 2.12]}, "bader_charges_e": {"Zr25": 2.88}, "gap_eV": {"r²SCAN+rVV10": 5.56, "HSE06-D3(BJ)": 7.06}, "band_edges_from_the_vacuum_eV": {"r²SCAN+rVV10": {"highest_filled": -10.82, "lowest_empty": -5.26}, "HSE06-D3(BJ)": {"highest_filled": -11.98, "lowest_empty": -4.92}}, "dipole_e_Å": 0.01, "positions_Å": "Zr25 15.18 11.83 17.91; F110 17.09 11.22 18.23; F116 15.98 12.85 16.23; F119 13.26 11.81 17.20; F124 15.23 10.32 16.52; F133 14.82 13.74 18.44; F143 14.66 11.03 19.52"}, {"state": "the surface with 1 C₂H₅ on its Zr atom and 1 F fewer", "formula": "Zr₃₂C₂H₅F₁₂₇", "other_starts_relaxed_by_dft_lie_higher_by_eV": [0.17, 0.24, 0.65], "bonded_neighbours_Å": {"Zr25": "F119 2.03, F110 2.05, F133 2.07, F124 2.11, F116 2.12, C160 2.17, C161 2.60, H164 2.21"}, "bonds_that_tie_it_to_the_surface_Å": {"Zr25": [2.03, 2.05, 2.07, 2.11, 2.12]}, "ligands'_bonds_to_metal_atoms_Å": ["C₂H₅: C160–Zr25 2.17, C161–Zr25 2.60, H164–Zr25 2.21"], "rise_from_its_starting_place_Å": 0.01, "bader_charges_e": {"Zr25": 2.65, "C160": -0.4, "sum over the ligands": -0.32}, "gap_eV": {"r²SCAN+rVV10": 2.4, "HSE06-D3(BJ)": 3.4}, "band_edges_from_the_vacuum_eV": {"r²SCAN+rVV10": {"highest_filled": -7.25, "lowest_empty": -4.86}, "HSE06-D3(BJ)": {"highest_filled": -7.9, "lowest_empty": -4.51}}, "dipole_e_Å": 0.35, "positions_Å": "Zr25 15.17 11.84 17.92; F110 17.04 11.08 18.26; F116 16.15 12.95 16.41; F119 13.23 11.76 17.30; F124 15.25 10.38 16.39; F133 14.68 13.81 18.34; C160 14.80 11.49 20.03; C161 14.47 10.05 19.68; H162 15.63 11.60 20.72; H163 13.94 12.06 20.36; H164 14.51 9.83 18.57; H165 15.17 9.33 20.08; H166 13.44 9.77 19.91"}, {"state": "C₂H₆", "formula": "C₂H₆", "bonded_neighbours_Å": {"H1": "C2 1.09"}, "bader_charges_e": {"H1": -0.02, "C2": 0.06}}, {"state": "HF", "formula": "HF", "bonded_neighbours_Å": {"H1": "F2 0.92"}, "bader_charges_e": {"H1": 0.72, "F2": -0.72}}, {"state": "the surface without its Zr atom and 4 F", "formula": "Zr₃₁F₁₂₄", "other_starts_relaxed_by_dft_lie_higher_by_eV": [0.0, 0.06, 0.11, 0.2], "bonded_neighbours_Å": {"F121": "Zr27 1.91", "F129": "Zr24 1.89", "F109": "Zr21 1.89", "Zr24": "F139 1.89, F129 1.89, F114 2.02, F115 2.12, F140 2.15, F120 2.17", "Zr21": "F109 1.89, F137 1.89, F138 2.05, F110 2.08, F112 2.13, F124 2.15", "Zr23": "F144 1.86, F111 2.04, F113 2.07, F116 2.07, F132 2.08, F123 2.09", "Zr26": "F89 2.03, F69 2.04, F120 2.05, F91 2.05, F67 2.09, F131 2.10, F128 2.11", "F116": "Zr23 2.07, Zr7 2.21"}, "gap_eV": {"r²SCAN+rVV10": 5.34, "HSE06-D3(BJ)": 6.87}, "dipole_e_Å": -0.05, "positions_Å": "Zr21 18.72 9.60 18.00; Zr23 11.12 11.19 16.97; Zr24 13.94 15.61 17.89; Zr26 16.74 14.57 15.05; F109 17.22 10.01 19.06; F116 12.07 10.85 15.17; F121 15.20 10.43 16.27; F129 13.27 13.93 18.42"}, {"state": "ZrF₃(C₂H₅)", "formula": "ZrC₂H₅F₃", "bonded_neighbours_Å": {"Zr1": "F4 1.90, F3 1.91, F2 1.91, C5 2.20"}, "bader_charges_e": {"Zr1": 2.58, "F2": -0.7, "F3": -0.7, "F4": -0.7, "C5": -0.46}, "homo_lumo_gap_eV": {"r²SCAN+rVV10": 4.71, "HSE06-D3(BJ)": 5.72}, "positions_Å": "Zr1 10.02 7.77 8.20; F2 10.45 9.50 8.87; F3 10.15 7.63 6.30; F4 10.96 6.38 9.10; C5 7.87 7.53 8.62; C6 7.15 8.66 7.88; H7 7.69 7.58 9.70; H8 7.52 6.54 8.29; H9 7.32 8.60 6.80; H10 7.49 9.64 8.21; H11 6.07 8.63 8.03"}, {"state": "ZrF₄", "formula": "ZrF₄", "bonded_neighbours_Å": {"Zr1": "F5 1.90, F3 1.90, F2 1.90, F4 1.90"}, "bader_charges_e": {"Zr1": 2.75, "F5": -0.69}}, {"state": "Zn(C₂H₅)₂", "formula": "ZnC₄H₁₀", "bonded_neighbours_Å": {"Zn1": "C2 1.93, C9 1.93"}, "bader_charges_e": {"Zn1": 0.78, "C9": -0.31}}, {"state": "ZnF(C₂H₅)", "formula": "ZnC₂H₅F", "bonded_neighbours_Å": {"Zn1": "F2 1.74, C3 1.90"}, "bader_charges_e": {"Zn1": 0.99, "F2": -0.72, "C3": -0.27}}]}, "run_times": ["r²SCAN+rVV10 relaxation in our DFT code, with the learned potential PET-MAD choosing the steps, 15 runs (155 to 166 atoms): 52 to 333 s each on 16 vCPUs (AMD EPYC, Intel Xeon).", "r²SCAN+rVV10 single point in our DFT code, with a search for lower electronic states, 15 runs (155 to 166 atoms): 105 to 463 s each on 16 vCPUs (AMD EPYC, Intel Xeon).", "search for low forms with the learned potential PET-MAD and D3(BJ), 3 runs (155 to 166 atoms): 2,360 to 3,396 s each on 16 vCPUs (AMD EPYC, Intel Xeon).", "search for low forms with the learned potential PET-MAD and D3(BJ), 3 runs (155 to 160 atoms): 2,904 to 3,748 s each on 32 vCPUs (AMD EPYC).", "rev-vdW-DF2 single point in our DFT code, with a search for lower electronic states, 4 runs (155 to 166 atoms): 51 to 163 s each on 16 vCPUs (AMD EPYC, Intel Xeon).", "RPBE single point in our DFT code, with a search for lower electronic states, 4 runs (155 to 166 atoms): 42 to 202 s each on 16 vCPUs (AMD EPYC, Intel Xeon).", "HSE06-D3(BJ) single point in our DFT code, with a search for lower electronic states, 2 runs (155 to 160 atoms): 21 to 23 s each on one H200.", "ωB97M-V single point in our DFT code, with a search for lower electronic states (160 atoms): 59 s on one H200.", "HSE06-D3(BJ) single point in our DFT code, with a search for lower electronic states (166 atoms): 979 s on 16 vCPUs (AMD EPYC).", "a run of our DFT code that needed more memory (166 atoms): 2,510 s on 16 vCPUs (Intel Xeon).", "ωB97M-V single point in our DFT code, with a search for lower electronic states (166 atoms): 3,983 s on 32 vCPUs (AMD EPYC 9755).", "search for a molecule's low forms with the learned potential OrbMol-v2, 6 runs (2 to 15 atoms): 11 to 43 s each on 8 vCPUs (AMD EPYC, Intel Xeon).", "r²SCAN+rVV10 relaxation of a molecule in our DFT code, with the learned potential OrbMol-v2 choosing the steps, 6 runs (2 to 15 atoms): 12 to 21 s each on 16 vCPUs (AMD EPYC).", "r²SCAN+rVV10 single point of a molecule in our DFT code, with a search for lower electronic states, 6 runs (2 to 15 atoms): 32 to 54 s each on 8 vCPUs (AMD EPYC).", "rev-vdW-DF2 single point of a molecule in our DFT code, with a search for lower electronic states, 6 runs (2 to 15 atoms): 18 to 36 s each on 8 vCPUs (AMD EPYC).", "RPBE single point of a molecule in our DFT code, with a search for lower electronic states, 6 runs (2 to 15 atoms): 9 to 18 s each on 8 vCPUs (AMD EPYC).", "HSE06-D3(BJ) single point of a molecule in our DFT code, with a search for lower electronic states, 2 runs (2 to 8 atoms): 19 to 24 s each on 8 vCPUs (AMD EPYC).", "ωB97M-V single point of a molecule in our DFT code, with a search for lower electronic states, 2 runs (2 to 8 atoms): 65 to 66 s each on 8 vCPUs (AMD EPYC).", "HSE06-D3(BJ) single point in our DFT code, with a search for lower electronic states (155 atoms): 22 s on one H100.", "ωB97M-V single point in our DFT code, with a search for lower electronic states, 2 runs (155 atoms): 62 to 63 s each on one H100.", "HSE06-D3(BJ) single point of a molecule in our DFT code, with a search for lower electronic states, 4 runs (5 to 15 atoms): 10 to 13 s each on one H200.", "ωB97M-V single point of a molecule in our DFT code, with a search for lower electronic states, 4 runs (5 to 15 atoms): 14 to 20 s each on one H200.", "r²SCAN+rVV10 single point of the bulk crystal in our DFT code, with a search for lower electronic states (30 atoms): 18 s on 16 vCPUs (AMD EPYC).", "rev-vdW-DF2 single point of the bulk crystal in our DFT code, with a search for lower electronic states (30 atoms): 11 s on 16 vCPUs (AMD EPYC).", "RPBE single point of the bulk crystal in our DFT code, with a search for lower electronic states (30 atoms): 10 s on 16 vCPUs (AMD EPYC).", "HSE06-D3(BJ) single point of the bulk crystal in our DFT code, with a search for lower electronic states (30 atoms): 23 s on one H200.", "ωB97M-V single point of the bulk crystal in our DFT code, with a search for lower electronic states (30 atoms): 36 s on one H200."]}